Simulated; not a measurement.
{"formula": "MgAl2O4", "space_group": "Fd-3m", "property": "Seebeck coefficient against doping and temperature", "of": {"carriers": "holes"}, "method": {"name": "Boltzmann equation at a constant relaxation time, on HSE06's bands with spin–orbit coupling, as our own script fitted them to its levels and r²SCAN's", "program": "The DFT code and BoltzTraP2 26.3.1", "known_error": "In our only tests with gaps over 1 eV in r²SCAN, on three oxides and TiCoSb, whose gaps reach 2.2 eV, it fell short of all 14 measured coefficients, typically by a third."}, "notes": ["BoltzTraP2 interpolated the bands from 79 k-points that symmetry leaves distinct, and misses further points near the edges by about 1 meV.", "Each mass is that of one parabolic band with as many holes and the same conductivity or Seebeck coefficient.", "While one sign of carrier conducts, the coefficient depends on how the relaxation time changes with energy, and not on its length. The second set of values has scattering in proportion to the density of states, which in doped crystals missed measurements by more, nearly always falling short, and sometimes had the wrong sign.", "Doping only moves the Fermi level in the static crystal's bands, which is crude at 10²¹ per cm³. Phonon drag and polarons are left out, and whether the crystal can be so doped or so heated isn't calculated.", "The remaining notes are on the crystal's structure and ground state.", "The gap in r²SCAN is typically 20 to 30% too narrow, by our tests."], "caution": "Some of these results are doubtful; see the notes after them.", "values": {"net_doping_per_cm3": [1e+18, 1e+19, 1e+20, 1e+21], "seebeck_coefficient_microvolt_per_K": {"300 K": [812, 613, 415, 219], "600 K": [868, 670, 471, 273], "900 K": [894, 695, 497, 298]}, "seebeck_coefficient_with_scattering_by_density_of_states_microvolt_per_K": {"300 K": [783, 584, 386, 192], "600 K": [856, 658, 460, 264], "900 K": [897, 698, 500, 303]}, "conductivity_over_relaxation_time_1e18_per_ohm_m_s": {"300 K": [0.007, 0.07, 0.7, 7.1], "600 K": [0.0064, 0.064, 0.64, 6.4], "900 K": [0.0057, 0.057, 0.57, 5.6]}, "fermi_level_below_the_valence_band_top_eV": {"300 K": [-0.19, -0.13, -0.07, 0.0], "600 K": [-0.42, -0.3, -0.18, -0.05], "900 K": [-0.66, -0.49, -0.31, -0.12]}, "conductivity_mass_in_electron_masses": {"300 K": [4.0, 4.0, 4.0, 4.0], "600 K": [4.4, 4.4, 4.4, 4.4], "900 K": [4.9, 4.9, 4.9, 5.0]}, "seebeck_mass_in_electron_masses": {"300 K": [12, 12, 12, 11], "600 K": [9.1, 9.1, 9.1, 8.8], "900 K": [7.4, 7.4, 7.4, 7.2]}, "highest_power_factor_over_relaxation_time_1e10_W_per_m_K2_s": {"300 K": 34, "600 K": 47, "900 K": 50}, "doping_at_that_power_factor_per_cm3": {"300 K": 1e+21, "600 K": 1e+21, "900 K": 1e+21}, "seebeck_coefficient_at_that_power_factor_microvolt_per_K": {"300 K": 219, "600 K": 273, "900 K": 298}, "gap_of_these_bands_eV": 7.18}, "structure": {"origin_choice": 2, "cell": {"a": 8.084}, "sites": [["Mg", "8a", 0.125, 0.125, 0.125], ["Al", "16d", 0.5, 0.5, 0.5], ["O", "32e", 0.2636, 0.2636, 0.2636]], "relaxed_in": "r²SCAN", "starting_structure": "a measured one from the Crystallography Open Database"}, "ground_state": {"method": "r²SCAN", "program": "dft", "energy_above_hull_meV_per_atom": 0, "magnetic_order": "none"}, "notes_on_the_results": {"notes": ["The bands are r²SCAN's, corrected by a fit to HSE06's own levels at 52 k-points. Near the edges the fit misses a point that is left out of it by about 1 meV, on average.", "The bands have a gap of 7.18 eV, against a gap of 6.19 eV in r²SCAN with spin–orbit coupling.", "Within 0.3 eV of their top, the valence bands have maxima at Γ (one valley, shared by 2 bands) and at Γ (one valley, 0.04 eV lower).", "The highest power factor is sought among the dopings of 10¹⁷ to 10²¹ per cm³ that give the coefficient the carriers' own sign, and leave the Fermi level within 0.5 eV of the gap. At 300, 600 and 900 K it is still rising at one of those limits."]}, "run_times": {"this_property": ["r²SCAN+SOC single point with band energies, 2 runs (14 atoms, 4×4×4 k-mesh): 10 s (bands at 20 k-points) and 15 s (bands at 73 k-points) on 16 vCPUs (AMD EPYC).", "r²SCAN+SOC single point with band energies, 2 runs (14 atoms, 4×4×4 k-mesh): 22 s (bands at 10 k-points) and 24 s (bands at 4 k-points) on 4 vCPUs (Intel Xeon).", "Gaussian-process model of a hybrid's correction to the bands, 3 runs: 2 s each on 4 vCPUs (AMD EPYC), summing to 6 s.", "HSE06+SOC single point with band energies, 2 runs (14 atoms, 3×3×3 k-mesh, light settings): 3.8 min (bands at 20 k-points) and 5.9 min (bands at 28 k-points) on 16 vCPUs (AMD EPYC).", "BoltzTraP2, band interpolation and Boltzmann transport (14 atoms, 12 bands, 79 irreducible k-points): 8 s on 4 vCPUs (AMD EPYC).", "BoltzTraP2, band interpolation and search for valleys (14 atoms, 12 bands, 79 irreducible k-points): 3 s on 4 vCPUs (AMD EPYC).", "Together these used 2.8 vCPU-hours."]}}